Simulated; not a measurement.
{"formula": "KBe2AlF8", "space_group": "R-3m", "property": "effective masses", "method": {"name": "r²SCAN without spin–orbit coupling or phonons, as the bare bands' conductivity masses, averaged over each edge's carriers at 300 K", "program": "The DFT code and BoltzTraP2 26.3.1", "known_error": "We have no test on bands as narrow as its holes', whose masses depend strongly on the functional, and whose real carriers often hop as small polarons, while in our tests the electrons' masses of 12 semiconductors were 8% off HSE06's."}, "notes": ["A carrier's mass is the harmonic mean over directions.", "The distance to the next band is the least at one k-point, among the states within 0.1 eV of the edge.", "Coordinates of k are in the reciprocal axes of the conventional cell.", "The remaining notes are on the crystal's structure and ground state.", "The gap of a halide in r²SCAN is typically 25 to 35% too narrow, by our tests."], "values": {"electron_mass_mₑ": 0.65, "electron_masses_by_direction_mₑ": {"in the ab plane": 0.66, "along c": 0.63}, "electron_density_of_states_mass_mₑ": 0.64, "effective_density_of_conduction_states_at_300_K_per_cm3": 1.3e+19, "conduction_bottom_at": "Γ", "distance_to_the_next_conduction_band_eV": 2.29, "hole_mass_mₑ": 17, "hole_masses_by_direction_mₑ": {"in the ab plane": 28, "along c": 9.9}, "hole_density_of_states_mass_mₑ": 28, "effective_density_of_valence_states_at_300_K_per_cm3": 3.8e+21, "valence_top_at": "zone-boundary point k = (0, 0, 1.5)", "distance_to_the_next_valence_band_eV": 0.0}, "structure": {"cell": {"a": 5.012, "c": 22.678}, "sites": [["K", "3a", 0, 0, 0], ["Be", "6c", 0, 0, 0.2391], ["Al", "3b", 0, 0, 0.5], ["F", "6c", 0, 0, 0.3044], ["F", "18h", 0.1666, 0.8334, 0.4534]], "relaxed_in": "r²SCAN", "starting_structure": "a calculated one from the Alexandria database"}, "ground_state": {"method": "r²SCAN", "program": "dft", "energy_above_hull_meV_per_atom": 38, "magnetic_order": "none"}, "notes_on_the_results": {"notes": ["Two bands meet at the valence top, to within 5 meV."]}, "run_times": {"this_property": ["r²SCAN single point with band energies, 2 runs (12 atoms, 64 k-points): 9 s (bands at 40 k-points) and 9 s (bands at 59 k-points) on 4 vCPUs.", "r²SCAN single point with band energies, 3 runs (12 atoms, 64 k-points): from 7 s (bands at 163 k-points) to 10 s (bands at 320 k-points) on 16 vCPUs (Intel Xeon), summing to 25 s.", "BoltzTraP2, band interpolation and Boltzmann transport (12 atoms, 5 bands, 222 irreducible k-points): 4 s on 4 vCPUs (AMD EPYC).", "Together these used 8.1 vCPU-minutes."]}}